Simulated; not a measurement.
{"formula": "YbF3", "space_group": "Pnma", "property": "surface energy and band edges", "of": {"face": "(0 0 1)", "termination": "2 F, with F at 0.12 Å beneath it as cut"}, "method": {"name": "r²SCAN on a slab", "program": "dft", "known_error": "Magnets with a gap are untested, and on ten faces of other crystals ionisation energies were on average 0.8 eV too low in r²SCAN and 0.4 eV off in HSE06, and up to 1.7 and 1.1 too low."}, "notes": ["The slab was started in the crystal's magnetic order, and no other was tried at the face.", "Its f electrons can settle in other orbitals than the crystal's, which isn't checked directly. In our tests that moved a metal's surface energy by about 0.1 J/m², and made an oxide's far too high.", "The band edges are the crystal's own, and leave out the face's states in the gap.", "The moments are sizes, for each element's outermost atoms, however deep those lie. Each is within a sphere whose radius is about 0.4 of its atom's shortest bond, so a change in that bond at the face changes the value by that alone.", "The cut breaks 19.4 Yb–F (2.19 to 2.82 Å) bonds per nm², for the two new faces together.", "The slab's atoms weren't shaken in DFT, so any distortion that orders the orbitals at the face may have been missed. In our tests with a U on six faces whose ions have a choice of orbitals, shaking lowered two surface energies, by 12 and 23%.", "The slab is bare and stoichiometric. A learned potential (PET-OMat) chose its cut and starting positions, from which r²SCAN relaxed it, with its middle held. A reconstruction may have been missed.", "The remaining notes are on the crystal's structure and ground state.", "r²SCAN binds trivalent Yb too weakly, by about 0.6 eV for each Yb atom beyond its usual error, and divalent YbCl₂ by 0.4, in our tests against measurement. It also puts Yb's filled 4f levels too high, which narrows the gap of a compound of divalent Yb or closes it.", "Beside the open 4f shell of trivalent Ce, Eu or Yb, the gap in r²SCAN usually opens at the 4f levels, and was 4 to 8 times too narrow in our tests on five oxides.", "With spin–orbit coupling a gap in r²SCAN is usually too narrow, so it needn't be nearer the real one than the gap without.", "r²SCAN can choose the wrong magnetic order, or give one to a crystal that really has none."], "caution": "Some of these results are doubtful; see the notes after them.", "values": {"surface_energy_J_per_m2": 0.85, "ionisation_energy_eV": 7.69, "electron_affinity_eV": 6.62, "gap_at_face_eV": 0.75, "filled_surface_states_above_valence_top_eV": 0.11, "empty_surface_states_below_conduction_bottom_eV": 0.2, "tensile_surface_stress_averaged_over_directions_N_per_m": 0.8, "outer_atoms_move_out_from_slab_middle_A": {"F": 0.32}, "moment_within_spheres_of_topmost_atoms_μB": {"Yb": 0.96}, "their_moment_within_spheres_in_the_crystal_μB": {"Yb": 0.98}}, "structure": {"cell": {"a": 6.062, "b": 6.785, "c": 4.598}, "sites": [["Yb", "4c", 0.1337, 0.25, 0.0445], ["F", "4c", 0.4697, 0.25, 0.8806], ["F", "8d", 0.1639, 0.5632, 0.8544]], "relaxed_in": "r²SCAN", "starting_structure": "a measured one from the Crystallography Open Database", "slab": {"atoms": 80, "thickness_A": 23.0, "surface_cell": {"a": 6.06, "b": 6.79, "gamma": 90.0}}}, "ground_state": {"method": "r²SCAN", "program": "dft", "energy_above_hull_meV_per_atom": 0, "magnetic_order": "ferromagnetic"}, "notes_on_the_results": {"notes": ["Those differ slightly, which adds to the error of any difference between the runs, and can by itself fail a check.", "A calculation of the band edges in HSE06 failed.", "The values leave out spin–orbit coupling, which takes the crystal's gap from 1.07 to 0.75 eV, and can move both band edges."]}, "run_times": {"this_property": ["The learned potential PET-OMat, first guess at the structure, which DFT may not use (16 atoms): 15 s on 4 vCPUs (AMD EPYC).", "The learned potential PET-OMat, screening and relaxations of candidate slabs, 3 runs (at most 96 atoms): from 77 s (1 face) to 4.0 min (13 faces) on 16 vCPUs, summing to 8.0 min.", "r²SCAN relaxation in a fixed cell, 4 runs (spin-polarised, cell with vacuum): from 33 s (32 atoms, 12 k-points, 6 steps) to 3.4 min (80 atoms, 16 k-points, 6 steps) on 16 vCPUs (AMD EPYC), summing to 6.2 min.", "r²SCAN single point, 9 runs (spin-polarised): from 10 s (16 atoms, 175 k-points) to 3.0 min (80 atoms, 25 k-points, cell with vacuum) on 16 vCPUs (AMD EPYC), summing to 8.5 min.", "r²SCAN single point (16 atoms, 80 k-points, spin-polarised): 22 s on 4 vCPUs (AMD EPYC).", "r²SCAN single point with band energies, 2 runs (spin-polarised, cell with vacuum): 2.2 min (48 atoms, 35 k-points, bands at 22 k-points) and 4.6 min (80 atoms, 25 k-points, bands at 16 k-points) on 16 vCPUs (AMD EPYC).", "r²SCAN single point with band energies (16 atoms, 54 k-points, bands at 1 k-point, spin-polarised): 16 s on 4 vCPUs (AMD EPYC).", "HSE06 single point with band energies (16 atoms, 54 k-points, bands at 1 k-point, spin-polarised): 6.6 min on 16 vCPUs (AMD EPYC).", "HSE06 single point, with its SCF unconverged, 4 runs (spin-polarised, cell with vacuum): from 5.8 min (32 atoms, 12 k-points) to 18 min (48 atoms, 9 k-points) on 16 vCPUs (AMD EPYC), summing to 43 min.", "r²SCAN relaxation in a fixed cell (48 atoms, 9 k-points, spin-polarised, cell with vacuum, 12 steps): 77 min on 16 vCPUs (AMD EPYC).", "r²SCAN single point, with its SCF unconverged (48 atoms, 20 k-points, spin-polarised, cell with vacuum): 11 min on 16 vCPUs (AMD EPYC).", "r²SCAN single point (48 atoms, 20 k-points, spin-polarised, cell with vacuum): 21 min on 32 vCPUs (AMD EPYC).", "Together these used 56 vCPU-hours.", "These runs were for 3 cuts of its faces together."]}}